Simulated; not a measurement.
{"formula": "KMgCo2Cl8", "space_group": "P-1", "property": "relaxed structure and formation energy", "method": {"name": "r²SCAN+U+rVV10 (U = 2.3 eV on Co)", "program": "dft", "known_error": "On oxides and halides with a U in our tests, it missed measured formation enthalpies by 0.03 eV per atom and volumes by 2% on average. Its competing phases and elements may have used any of our builds. Put on one zero, their energies agreed within 0.13 meV per atom in nine of ten, but about one magnetic run in fifty ended in another state."}, "notes": ["A learned potential took the relaxation's first steps, and DFT finished it. No distortion of lower symmetry was looked for, except any that an order of spins or orbitals brings, so the crystal may be unstable against one.", "The hull is built from a list of measured and predicted phases of these elements, in the same method. Most of those were relaxed by a learned potential and then loosely by DFT, which in a few left the potential's cell as it was.", "The energies of the metals with a U, and of O₂, F₂ and Cl₂, each have a shift that is fitted to measured formation enthalpies.", "A label such as Cl1 counts that element's sites, in the structure's order.", "The formation energy is relative to bcc K, hcp Mg, Co's fitted energy and Cl₂'s fitted energy.", "Our list of phases has no other structure of this formula, so none was compared.", "Its gap is called direct or indirect in the zone of the magnetic cell, which is twice as large as the crystal's primitive cell and folds its bands.", "In our tests on five chlorides and bromides, the gap in r²SCAN with a U was up to 1.5 eV too narrow.", "r²SCAN+U+rVV10 can choose the wrong magnetic order, or give one to a crystal that really has none."], "caution": "Some of these results are doubtful; see the notes after them.", "structure": {"cell": {"a": 6.132, "b": 6.229, "c": 9.269, "alpha": 72.05, "beta": 73.11, "gamma": 60.58}, "sites": [["K", "1a", 0, 0, 0], ["Mg", "1h", 0.5, 0.5, 0.5], ["Co", "2i", 0.247, 0.2388, 0.2608], ["Cl", "2i", 0.1284, 0.7749, 0.6703], ["Cl", "2i", 0.2161, 0.5737, 0.3256], ["Cl", "2i", 0.3436, 0.2962, 0.0073], ["Cl", "2i", 0.4332, 0.1291, 0.6586]], "relaxed_in": "r²SCAN+U+rVV10 (U = 2.3 eV on Co)", "before_relaxation": {"source": "a calculated one from the Alexandria database", "space_group": "R-3", "cell": {"a": 6.314, "c": 27.908}, "sites": [["K", "3a", 0, 0, 0], ["Mg", "3b", 0, 0, 0.5], ["Co", "6c", 0, 0, 0.2439], ["Cl", "6c", 0, 0, 0.3221], ["Cl", "18f", 0.0002, 0.3243, 0.4462]]}}, "values": {"formation_energy_eV_per_atom": -1.362, "energy_above_hull_meV_per_atom": 101, "band_gap_eV": 0.12, "gap_is_direct": false, "least_direct_gap_eV": 0.17, "density_g_per_cm3": 2.67, "volume_Å3_per_atom": 24.1, "magnetic_order": "antiferromagnetic", "kind_of_order_is_decided_in_this_method": false, "net_moment_μB_per_formula_unit": 0.0, "dimensions_of_bonding": 3, "is_polar": false, "nearest_neighbours_Å": {"Co–Cl": 2.21, "Mg–Cl": 2.48, "K–Cl": 3.44}, "neighbours": {"K": "12 Cl at 3.44 to 3.81 Å [KCl₁₂ cuboctahedron]", "Mg": "6 Cl (2 at 2.48, 2 at 2.50 and 2 at 2.52 Å) [MgCl₆ octahedron]", "Co": "4 Cl (1 at 2.21, 2 at 2.24 and 1 at 2.25 Å) [CoCl₄ tetrahedron, angles 104 to 115°]", "Cl1, Cl2 and Cl4": "1 Co at 2.24 to 2.25 Å, 1 Mg at 2.48 to 2.52 Å and 1 K at 3.44 to 3.66 Å", "Cl3": "1 Co at 2.21 Å and 3 K (1 at 3.44, 1 at 3.50 and 1 at 3.81 Å)"}, "lowest_mixture_of_other_formulas": [{"formula": "CoCl2", "space_group": "R-3m", "share_of_atoms": 0.5, "formation_energy_eV_per_atom": -1.06, "structure_is_from": "the Materials Project"}, {"formula": "KMgCl3", "space_group": "Pnma", "share_of_atoms": 0.208, "formation_energy_eV_per_atom": -2.224, "structure_is_from": "Alexandria"}, {"formula": "KCl3", "space_group": "Pnma", "share_of_atoms": 0.167, "formation_energy_eV_per_atom": -1.197, "structure_is_from": "our own calculations"}, {"formula": "MgCl2", "space_group": "R-3m", "share_of_atoms": 0.125, "formation_energy_eV_per_atom": -2.155, "structure_is_from": "the Materials Project"}], "energy_above_that_mixture_meV_per_atom": 101}, "notes_on_the_results": {"notes": ["The crystal's relaxation began in space group R-3 with 12 atoms in the primitive cell, and didn't keep that symmetry.", "Through its 6 Cl, Mg shares corners with 6 Co. Through its 4 Cl, Co shares corners with 3 Mg. That count leaves out K.", "The magnetic order is undecided, since the lowest states are too close to rank with confidence.", "Occupations of the d shells' natural orbitals, out of 1 for each spin, with U = 2.3 eV on Co: Co, majority 1.00 × 5 and minority 0.99, 0.80, 0.17, 0.15, 0.13.", "The electrons with a U may settle in several states, and this is the lowest that a search found in this cell."]}, "run_times": {"relaxation_and_ground_state": ["The learned potential PET-OMat, first guess at the structure, which DFT may not use (12 atoms): 7 s on 4 vCPUs (AMD EPYC).", "r²SCAN+U+rVV10 single point (12 atoms, 32 k-points, spin-polarised): 94 s on 4 vCPUs (Intel Xeon).", "r²SCAN+U+rVV10 search for the lowest filling of the orbitals, 3 runs (spin-polarised, light settings): from 1.8 min (24 atoms, 6 k-points) to 8.1 min (12 atoms, 16 k-points) on 4 vCPUs (Intel Xeon), summing to 14 min.", "r²SCAN+U+rVV10 single point, 3 runs (12 atoms, 32 k-points, spin-polarised): 44 s to 2.0 min each on 4 vCPUs (Intel Xeon), summing to 4.0 min.", "r²SCAN+U+rVV10 single point, 39 runs: from 8 s (12 atoms, 32 k-points, spin-polarised) to 6.0 min (24 atoms, 200 k-points, spin-polarised) on 16 vCPUs, summing to 21 min.", "r²SCAN+U+rVV10 relaxation, 3 runs (12 atoms, spin-polarised): from 24 s (144 k-points, 2 steps) to 81 s (196 k-points, 10 steps) on 16 vCPUs (Intel Xeon), summing to 3.0 min.", "r²SCAN+U+rVV10 single point with band energies, 3 runs (24 atoms, 200 k-points, spin-polarised): from 90 s (bands at 30 k-points) to 2.2 min (bands at 155 k-points) on 16 vCPUs (Intel Xeon), summing to 5.2 min.", "Together these used 9.2 vCPU-hours."]}}